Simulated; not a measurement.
{"formula": "AgIrAsO6", "space_group": "P-31c", "property": "Bader charges", "method": {"name": "r²SCAN, with Bader's analysis of the density", "program": "our DFT code", "known_error": "In our tests on over 100 crystals, our DFT code's and VASP's mean charges of an element differed by 0.01 e in the median, and by about 0.3 e at most, in perchlorates, where our DFT code's match a calculation with all the electrons."}, "notes": ["A Bader charge is not an oxidation state: in a salt it's usually smaller, and in an alloy it also counts how the atoms share the space.", "Our own script averages the atoms' charges, and gives any maximum of the density on a bond between two like atoms of a non-metal or metalloid to those atoms.", "Electrons between the atoms, as in an electride, count as an atom's unless the density has a maximum there.", "The values leave out spin–orbit coupling.", "The remaining notes are on the crystal's structure and ground state.", "Without a U, r²SCAN can turn an insulating oxide or halide with moments into a metal.", "The magnetic orders were compared without spin–orbit coupling, which is strong on Ir, and can change which is lowest.", "r²SCAN can give a metal moments that are too large, or that the real one lacks, and can choose the wrong order."], "caution": "The crystal's structure or ground state is in some doubt; see the notes after the results.", "structure": {"cell": {"a": 5.037, "c": 9.64}, "sites": [["Ag", "2b", 0, 0, 0], ["Ir", "2c", "1/3", "2/3", 0.25], ["As", "2d", "2/3", "1/3", 0.25], ["O", "12i", 0.0126, 0.3812, 0.6422]], "relaxed_in": "r²SCAN", "starting_structure": "a calculated one from the Alexandria database"}, "values": {"mean_charges_e": {"Ag": 1.02, "Ir": 2.14, "As": 2.77, "O": -0.99}, "mean_basin_volumes_Å3": {"Ag": 15.9, "Ir": 11.2, "As": 6.2, "O": 12.1}}, "ground_state": {"method": "r²SCAN", "program": "our DFT code", "energy_above_hull_meV_per_atom": 47, "magnetic_order": "antiferromagnetic"}, "notes_on_the_results": {"notes": ["The remaining notes are on the crystal's structure and ground state.", "In its magnetic order, a distortion strains the crystal by up to 1.1% and shifts atoms by up to 0.03 Å, which is averaged out in the structure that is given."]}, "run_times": {"this_property": ["Our DFT code, r²SCAN single point with Bader charges (36 atoms, 300 k-points, spin-polarised): 1.8 min on 16 vCPUs (AMD EPYC)."]}}